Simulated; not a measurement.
{"material": "amorphous Al₀.₉Ga₀.₁O₁.₅ on Si", "family": "amorphous insulators on silicon, germanium and other cubic channels", "design": {"channel": "Si", "host": "Al", "guest": "Ga", "share": 0.1, "nitrogen": 0}, "what": "one periodic stack of amorphous Al₀.₉Ga₀.₁O₁.₅ and Si(001), with two interfaces", "formula": "Al49Ga5O97Si88", "method": "A stack is periodic, with two abrupt interfaces on Si(001), and has no native oxide, interlayer, hydrogen or fixed charge. The insulator has just enough extra anions to take the electrons of the faces' cut bonds. The insulator was melted and quenched between the faces by the learned potential PET-MAD, with every mass set to 25 u, under restraints that keep the channel whole, its back bonds free of anions, the anions apart and the film unpolarised. Then r²SCAN relaxed it for up to about eight steps at one k-point, with the channel's inner planes held, and lined up the two sides by the potentials at their atoms. The insulator's edges are medians over 6 cells of the glass alone, which PET-MAD quenched and r²SCAN relaxed. They are from PBE0 with 1/ε∞ of exact exchange, in one snapshot of PET-MAD's zero-point and 300 K vibrations. The channel's edges are HSE06's at r²SCAN's lattice, with the valence edge raised as spin–orbit coupling raises r²SCAN's. The code is our DFT code, but for the channel's lattice and spin–orbit shift and the glass's ε∞, which are VASP's.", "check_against_measurements": {"summary": "This method failed its check, against internal photoemission from one group on 12 channels and photoemission from seven groups on silicon. Between channels, a change in the insulator's conduction edge over the channel's valence edge was 0.68 eV off (root mean square), where 0.5 was allowed and predicting no change gives 0.70. A change of insulator was 0.69 eV off for electrons, against 0.64, and 0.87 for holes, against 0.92. Without silica, both were about twice as far off as predicting no change. Against internal photoemission, the conduction edges of insulators other than silica lay 0.5 eV too low on silicon, on average, and 0.5 eV too high on germanium. Barriers for holes were 0.7 eV too high on average, and Al₂O₃'s and HfO₂'s on silicon 0.9 to 2.3 eV too high. Nine of the alloy channels weren't compared, SiGe among them. The channel's gap, which the barrier for electrons subtracts, is unchecked, as are the density, the permittivity and the bonds.", "properties": {}}, "caveats": ["The potential feels no long-range field, and it sets where the ions near the interface end up, and so the interface's dipole. Melting eight pairs again in r²SCAN moved their mean barriers by up to 0.7 eV, and the standard errors leave that out.", "A stack has a gap if r²SCAN gives it over 0.3 eV at its one k-point. The others are averaged in, and the mean is unsound if they are the majority.", "By our own rule, a cell is partly crystallised if its cations' strongest Bragg peak is over half a perfect crystal's. Glassy ones have 0.15 to 0.4 of it, and some lie between.", "The hybrid's gaps of these glasses can miss those of real films by about 2 eV either way. Silica's is 9.9 eV against a measured 8.9 (Afanas'ev and Stesmans, 2000)."], "why_null": "On silicon, melts by this potential put the conduction edges of Al₂O₃, AlN and ZrO₂ 0.9 to 1.7 eV below those from internal photoemission, so such melts' barriers are left null where the cations are mostly Al or mostly Zr.", "against_photoemission": "This very pair wasn't compared. In the check's Al₂O₃ on Si, the insulator's conduction edge over the channel's valence edge is 1.37 eV below the median of 4 series of measurements (whose values span 0.6 eV), and the barrier for holes is 1.87 eV above the median of 6 series of measurements (whose values span 1.0 eV). This design may miss by another amount.", "this_stack": {"electron_barrier_ev": null, "hole_barrier_ev": null, "r2scan_gap_at_one_k_point_ev": 0.871}, "mean_of_all_stacks": {"electron_barrier_ev": null, "hole_barrier_ev": null, "percent_with_a_gap": 80.0}, "partly_crystallised": false, "strongest_bragg_peak_of_the_cations": 0.235, "mean_atom_of_the_channel_faces": {"bonds_to_insulator_anions": 2.062, "bonds_to_insulator_cations": 0.0, "bonds_along_the_face": 0.0, "share_with_under_four_bonds": 0.0}, "largest_force_left_ev_angstrom": 0.063, "quench_ps": 14.1, "structure_from_learned_potential": {"lattice_angstrom": [[10.88, 0.0, 0.0], [0.0, 10.88, 0.0], [0.0, 0.0, 30.916]], "sites_fractional": [["Si", 0.0417, 0.0126, 0.44], ["Si", 0.2278, 0.2283, 0.4334], ["Si", 0.0181, 0.5137, 0.4429], ["Si", 0.2422, 0.7182, 0.4394], ["Si", 0.4757, 0.0029, 0.4497], ["Si", 0.7944, 0.282, 0.4467], ["Si", 0.5422, 0.5343, 0.4362], ["Si", 0.7324, 0.7564, 0.4437], ["Si", 0.1192, 0.3767, 0.3948], ["Si", 0.3759, 0.1208, 0.395], ["Si", 0.142, 0.8727, 0.3958], ["Si", 0.3875, 0.6257, 0.3944], ["Si", 0.6435, 0.376, 0.3991], ["Si", 0.886, 0.1266, 0.4009], ["Si", 0.6203, 0.8931, 0.4005], ["Si", 0.8773, 0.6357, 0.4013], ["Si", 0.9981, 0.2494, 0.3518], ["Si", 0.2551, 0.9998, 0.3503], ["Si", 0.0023, 0.7534, 0.3539], ["Si", 0.2532, 0.4992, 0.3524], ["Si", 0.5056, 0.2536, 0.3546], ["Si", 0.7532, 0.0062, 0.3551], ["Si", 0.5065, 0.7604, 0.3528], ["Si", 0.7579, 0.5069, 0.3536], ["Si", 0.125, 0.125, 0.3079], ["Si", 0.375, 0.375, 0.3079], ["Si", 0.125, 0.625, 0.3079], ["Si", 0.375, 0.875, 0.3079], ["Si", 0.625, 0.125, 0.3079], ["Si", 0.875, 0.375, 0.3079], ["Si", 0.625, 0.625, 0.3079], ["Si", 0.875, 0.875, 0.3079], ["Si", 0.0, 0.0, 0.2639], ["Si", 0.25, 0.25, 0.2639], ["Si", 0.0, 0.5, 0.2639], ["Si", 0.25, 0.75, 0.2639], ["Si", 0.5, 0.0, 0.2639], ["Si", 0.75, 0.25, 0.2639], ["Si", 0.5, 0.5, 0.2639], ["Si", 0.75, 0.75, 0.2639], ["Si", 0.125, 0.375, 0.2199], ["Si", 0.375, 0.125, 0.2199], ["Si", 0.125, 0.875, 0.2199], ["Si", 0.375, 0.625, 0.2199], ["Si", 0.625, 0.375, 0.2199], ["Si", 0.875, 0.125, 0.2199], ["Si", 0.625, 0.875, 0.2199], ["Si", 0.875, 0.625, 0.2199], ["Si", 0.0, 0.25, 0.176], ["Si", 0.25, 0.0, 0.176], ["Si", 0.0, 0.75, 0.176], ["Si", 0.25, 0.5, 0.176], ["Si", 0.5, 0.25, 0.176], ["Si", 0.75, 0.0, 0.176], ["Si", 0.5, 0.75, 0.176], ["Si", 0.75, 0.5, 0.176], ["Si", 0.125, 0.125, 0.132], ["Si", 0.375, 0.375, 0.132], ["Si", 0.125, 0.625, 0.132], ["Si", 0.375, 0.875, 0.132], ["Si", 0.625, 0.125, 0.132], ["Si", 0.875, 0.375, 0.132], ["Si", 0.625, 0.625, 0.132], ["Si", 0.875, 0.875, 0.132], ["Si", 0.9985, 0.0012, 0.0873], ["Si", 0.251, 0.2496, 0.0862], ["Si", 0.9972, 0.5016, 0.0875], ["Si", 0.2489, 0.7456, 0.0888], ["Si", 0.5008, 0.0015, 0.0886], ["Si", 0.7463, 0.2562, 0.0885], ["Si", 0.4981, 0.5011, 0.0862], ["Si", 0.7457, 0.753, 0.0866], ["Si", 0.1192, 0.3728, 0.043], ["Si", 0.3884, 0.1318, 0.0429], ["Si", 0.1211, 0.8673, 0.0455], ["Si", 0.3697, 0.6243, 0.0423], ["Si", 0.6253, 0.38, 0.0416], ["Si", 0.8705, 0.1305, 0.0455], ["Si", 0.6132, 0.872, 0.0425], ["Si", 0.869, 0.627, 0.0428], ["Si", 0.9603, 0.283, 0.0007], ["Si", 0.2667, 0.9847, 0.0101], ["Si", 0.0184, 0.7205, 0.9992], ["Si", 0.227, 0.5126, 0.9998], ["Si", 0.539, 0.2311, 0.9943], ["Si", 0.732, 0.0147, 0.0049], ["Si", 0.4601, 0.7738, 0.9965], ["Si", 0.7563, 0.4981, 0.9961], ["O", 0.4621, 0.3108, 0.546], ["O", 0.7076, 0.5626, 0.9514], ["O", 0.0342, 0.8374, 0.8517], ["Al", 0.8497, 0.462, 0.7022], ["Al", 0.383, 0.6178, 0.6871], ["O", 0.4505, 0.843, 0.7991], ["Al", 0.1888, 0.7388, 0.8467], ["O", 0.2041, 0.1151, 0.8986], ["O", 0.5279, 0.732, 0.5383], ["O", 0.8313, 0.1646, 0.7935], ["Al", 0.3176, 0.0486, 0.7089], ["Al", 0.6664, 0.6908, 0.6791], ["Al", 0.9225, 0.8141, 0.7323], ["O", 0.1563, 0.6697, 0.57], ["Ga", 0.9391, 0.0442, 0.5999], ["O", 0.2276, 0.5939, 0.6695], ["Al", 0.6627, 0.8816, 0.8644], ["O", 0.4517, 0.4928, 0.718], ["O", 0.3241, 0.6278, 0.8364], ["O", 0.5406, 0.5855, 0.8002], ["O", 0.2185, 0.3729, 0.7115], ["O", 0.2974, 0.477, 0.5401], ["O", 0.8623, 0.3908, 0.9868], ["O", 0.5351, 0.5429, 0.5776], ["Al", 0.3316, 0.9592, 0.8094], ["O", 0.8061, 0.9367, 0.6211], ["O", 0.5427, 0.8793, 0.6108], ["O", 0.3579, 0.1144, 0.8257], ["O", 0.9076, 0.3328, 0.554], ["O", 0.8906, 0.3976, 0.4607], ["O", 0.0085, 0.4662, 0.9156], ["O", 0.5571, 0.495, 0.8826], ["O", 0.0465, 0.2201, 0.7577], ["O", 0.9219, 0.8033, 0.5613], ["O", 0.7564, 0.8958, 0.8156], ["O", 0.8107, 0.9444, 0.9685], ["Al", 0.8433, 0.7768, 0.6126], ["O", 0.2548, 0.9482, 0.7582], ["Al", 0.3729, 0.3515, 0.7339], ["O", 0.3579, 0.8833, 0.9854], ["O", 0.9954, 0.2368, 0.9491], ["O", 0.0143, 0.9906, 0.9144], ["Ga", 0.0071, 0.6073, 0.7969], ["O", 0.3428, 0.7401, 0.7244], ["O", 0.9185, 0.6306, 0.8506], ["O", 0.8945, 0.7215, 0.7779], ["O", 0.3782, 0.3917, 0.792], ["Al", 0.3924, 0.9484, 0.6033], ["Al", 0.5521, 0.7069, 0.5986], ["O", 0.1094, 0.0962, 0.8265], ["Al", 0.6159, 0.0284, 0.6046], ["O", 0.4108, 0.1938, 0.721], ["O", 0.3185, 0.8696, 0.5638], ["O", 0.5886, 0.7171, 0.7306], ["O", 0.6365, 0.1179, 0.9858], ["Al", 0.008, 0.0894, 0.7244], ["Al", 0.5912, 0.6251, 0.9163], ["O", 0.2741, 0.6997, 0.4932], ["Al", 0.4711, 0.701, 0.8293], ["O", 0.0098, 0.9242, 0.4801], ["Ga", 0.5315, 0.1305, 0.8361], ["O", 0.7526, 0.2362, 0.4938], ["Al", 0.1147, 0.9776, 0.8672], ["Al", 0.6024, 0.5842, 0.5237], ["O", 0.5769, 0.7409, 0.8711], ["O", 0.7149, 0.5484, 0.7046], ["Al", 0.5927, 0.5454, 0.7469], ["Al", 0.0674, 0.7826, 0.5884], ["O", 0.3088, 0.0003, 0.6495], ["O", 0.4604, 0.0853, 0.5869], ["O", 0.1241, 0.6196, 0.9883], ["Al", 0.7464, 0.287, 0.765], ["Ga", 0.0634, 0.3857, 0.7412], ["Al", 0.7591, 0.0209, 0.7792], ["Al", 0.3838, 0.3868, 0.5037], ["Ga", 0.9697, 0.3138, 0.6118], ["O", 0.5012, 0.6727, 0.6539], ["O", 0.4993, 0.4899, 0.4861], ["O", 0.8924, 0.0489, 0.5418], ["O", 0.5438, 0.2882, 0.854], ["Al", 0.4766, 0.8276, 0.741], ["O", 0.4053, 0.8858, 0.4708], ["O", 0.9821, 0.7067, 0.6324], ["Al", 0.9892, 0.6238, 0.9024], ["Al", 0.8844, 0.4541, 0.5169], ["O", 0.6969, 0.9849, 0.7287], ["O", 0.5005, 0.7062, 0.9527], ["O", 0.7745, 0.8276, 0.4871], ["Al", 0.8069, 0.1926, 0.5462], ["Al", 0.7761, 0.2081, 0.6644], ["O", 0.8755, 0.3872, 0.7524], ["O", 0.4651, 0.9742, 0.7181], ["Al", 0.9841, 0.1944, 0.8115], ["O", 0.8042, 0.8289, 0.8878], ["O", 0.6643, 0.1202, 0.56], ["Al", 0.5168, 0.1583, 0.5399], ["O", 0.079, 0.4284, 0.6293], ["Al", 0.6061, 0.3455, 0.9043], ["O", 0.6368, 0.4002, 0.7785], ["Al", 0.2014, 0.7961, 0.7451], ["Al", 0.2167, 0.431, 0.6551], ["Al", 0.8989, 0.8845, 0.9286], ["O", 0.5179, 0.2963, 0.9482], ["O", 0.7616, 0.3275, 0.9052], ["O", 0.9378, 0.9649, 0.7538], ["O", 0.1342, 0.1258, 0.4549], ["O", 0.2336, 0.3703, 0.8627], ["Al", 0.5357, 0.4303, 0.8237], ["O", 0.1353, 0.6145, 0.438], ["Al", 0.5733, 0.1061, 0.7232], ["Al", 0.1807, 0.5859, 0.525], ["O", 0.2603, 0.4559, 0.9525], ["Al", 0.156, 0.0498, 0.64], ["O", 0.8071, 0.8032, 0.6907], ["O", 0.1139, 0.4747, 0.7916], ["O", 0.3568, 0.4048, 0.6323], ["O", 0.2553, 0.888, 0.8534], ["Al", 0.2318, 0.1985, 0.8522], ["O", 0.505, 0.0991, 0.4881], ["O", 0.6537, 0.0842, 0.6571], ["O", 0.0726, 0.774, 0.7106], ["O", 0.2984, 0.3019, 0.4709], ["O", 0.6885, 0.2349, 0.7145], ["O", 0.8352, 0.186, 0.6087], ["O", 0.9978, 0.5333, 0.7085], ["O", 0.1476, 0.716, 0.7911], ["O", 0.1703, 0.0716, 0.9848], ["Al", 0.2643, 0.478, 0.8185], ["O", 0.0696, 0.164, 0.6139], ["O", 0.6075, 0.1159, 0.7832], ["O", 0.7548, 0.5394, 0.5258], ["O", 0.581, 0.0123, 0.8721], ["Al", 0.7716, 0.9685, 0.6785], ["O", 0.8532, 0.354, 0.6609], ["O", 0.1476, 0.6256, 0.8867], ["Al", 0.4154, 0.4364, 0.5826], ["Al", 0.0961, 0.112, 0.9394], ["O", 0.9848, 0.2825, 0.857], ["O", 0.8884, 0.0925, 0.6846], ["Al", 0.0713, 0.641, 0.6734], ["O", 0.0351, 0.5233, 0.5007], ["O", 0.0752, 0.9315, 0.6128], ["Al", 0.1739, 0.467, 0.9063], ["Al", 0.881, 0.7928, 0.8345], ["O", 0.1492, 0.0751, 0.697], ["O", 0.9687, 0.74, 0.9456], ["Al", 0.8908, 0.9007, 0.5159], ["Al", 0.9167, 0.3305, 0.9045], ["O", 0.7088, 0.6959, 0.6216], ["Al", 0.3868, 0.8024, 0.5192], ["O", 0.6295, 0.646, 0.4587]]}, "structure_after_r2scan": {"lattice_angstrom": [[10.88, 0.0, 0.0], [0.0, 10.88, 0.0], [0.0, 0.0, 30.916]], "sites_fractional": [["Si", 0.0408, 0.0106, 0.4394], ["Si", 0.2246, 0.2263, 0.4322], ["Si", 0.014, 0.5093, 0.4416], ["Si", 0.2393, 0.7133, 0.438], ["Si", 0.4744, 0.9987, 0.4477], ["Si", 0.7908, 0.279, 0.4448], ["Si", 0.5398, 0.5312, 0.4349], ["Si", 0.7307, 0.7523, 0.4418], ["Si", 0.1169, 0.374, 0.3941], ["Si", 0.3734, 0.1189, 0.3948], ["Si", 0.1404, 0.8707, 0.3957], ["Si", 0.3859, 0.6236, 0.3936], ["Si", 0.6407, 0.3733, 0.3983], ["Si", 0.8843, 0.1236, 0.4008], ["Si", 0.6194, 0.8911, 0.4], ["Si", 0.8757, 0.6335, 0.4008], ["Si", 0.9963, 0.2472, 0.3513], ["Si", 0.2533, 0.9979, 0.3499], ["Si", 0.0013, 0.7519, 0.3535], ["Si", 0.2511, 0.4974, 0.3519], ["Si", 0.5034, 0.2512, 0.3539], ["Si", 0.7521, 0.0047, 0.3544], ["Si", 0.5054, 0.7592, 0.3523], ["Si", 0.7565, 0.5054, 0.3531], ["Si", 0.125, 0.125, 0.3079], ["Si", 0.375, 0.375, 0.3079], ["Si", 0.125, 0.625, 0.3079], ["Si", 0.375, 0.875, 0.3079], ["Si", 0.625, 0.125, 0.3079], ["Si", 0.875, 0.375, 0.3079], ["Si", 0.625, 0.625, 0.3079], ["Si", 0.875, 0.875, 0.3079], ["Si", 0.0, 0.0, 0.2639], ["Si", 0.25, 0.25, 0.2639], ["Si", 0.0, 0.5, 0.2639], ["Si", 0.25, 0.75, 0.2639], ["Si", 0.5, 0.0, 0.2639], ["Si", 0.75, 0.25, 0.2639], ["Si", 0.5, 0.5, 0.2639], ["Si", 0.75, 0.75, 0.2639], ["Si", 0.125, 0.375, 0.2199], ["Si", 0.375, 0.125, 0.2199], ["Si", 0.125, 0.875, 0.2199], ["Si", 0.375, 0.625, 0.2199], ["Si", 0.625, 0.375, 0.2199], ["Si", 0.875, 0.125, 0.2199], ["Si", 0.625, 0.875, 0.2199], ["Si", 0.875, 0.625, 0.2199], ["Si", 0.0, 0.25, 0.176], ["Si", 0.25, 0.0, 0.176], ["Si", 0.0, 0.75, 0.176], ["Si", 0.25, 0.5, 0.176], ["Si", 0.5, 0.25, 0.176], ["Si", 0.75, 0.0, 0.176], ["Si", 0.5, 0.75, 0.176], ["Si", 0.75, 0.5, 0.176], ["Si", 0.125, 0.125, 0.132], ["Si", 0.375, 0.375, 0.132], ["Si", 0.125, 0.625, 0.132], ["Si", 0.375, 0.875, 0.132], ["Si", 0.625, 0.125, 0.132], ["Si", 0.875, 0.375, 0.132], ["Si", 0.625, 0.625, 0.132], ["Si", 0.875, 0.875, 0.132], ["Si", 0.9988, 0.0002, 0.0872], ["Si", 0.2506, 0.2491, 0.0861], ["Si", 0.9971, 0.5009, 0.0871], ["Si", 0.2478, 0.7444, 0.0881], ["Si", 0.5, 0.0016, 0.0885], ["Si", 0.7466, 0.2557, 0.0882], ["Si", 0.4974, 0.501, 0.086], ["Si", 0.7454, 0.7527, 0.0867], ["Si", 0.1178, 0.3707, 0.0421], ["Si", 0.3852, 0.1297, 0.0426], ["Si", 0.119, 0.8658, 0.0445], ["Si", 0.3678, 0.6216, 0.0411], ["Si", 0.6224, 0.3777, 0.0412], ["Si", 0.8693, 0.1275, 0.045], ["Si", 0.6117, 0.8706, 0.0426], ["Si", 0.8666, 0.625, 0.0422], ["Si", 0.958, 0.2799, 0.0005], ["Si", 0.267, 0.9805, 0.0092], ["Si", 0.0164, 0.7168, 0.9987], ["Si", 0.2233, 0.5105, 0.9984], ["Si", 0.5345, 0.2282, 0.9949], ["Si", 0.7276, 0.0143, 0.0049], ["Si", 0.4602, 0.7721, 0.9967], ["Si", 0.7548, 0.4937, 0.9958], ["O", 0.4581, 0.3061, 0.5451], ["O", 0.7062, 0.5552, 0.9501], ["O", 0.024, 0.8344, 0.8494], ["Al", 0.8398, 0.4574, 0.7011], ["Al", 0.3742, 0.6125, 0.6856], ["O", 0.4401, 0.8368, 0.7979], ["Al", 0.1781, 0.734, 0.8457], ["O", 0.1918, 0.1084, 0.8959], ["O", 0.5255, 0.7273, 0.5372], ["O", 0.8174, 0.1582, 0.792], ["Al", 0.3096, 0.0433, 0.7072], ["Al", 0.6568, 0.6857, 0.6781], ["Al", 0.9155, 0.8078, 0.7311], ["O", 0.1467, 0.664, 0.5682], ["Ga", 0.9309, 0.0391, 0.599], ["O", 0.2198, 0.5867, 0.6674], ["Al", 0.6531, 0.8756, 0.8643], ["O", 0.4422, 0.4875, 0.7166], ["O", 0.3147, 0.6222, 0.8353], ["O", 0.5309, 0.5804, 0.7992], ["O", 0.2097, 0.3665, 0.7102], ["O", 0.2945, 0.4741, 0.5391], ["O", 0.8602, 0.3867, 0.9852], ["O", 0.5303, 0.5378, 0.5764], ["Al", 0.3214, 0.9536, 0.8082], ["O", 0.7966, 0.9319, 0.6201], ["O", 0.5382, 0.8739, 0.6098], ["O", 0.3452, 0.11, 0.8241], ["O", 0.9022, 0.3274, 0.5528], ["O", 0.8871, 0.3947, 0.4594], ["O", 0.9992, 0.4595, 0.9141], ["O", 0.5519, 0.4903, 0.8819], ["O", 0.0335, 0.2154, 0.756], ["O", 0.9136, 0.8005, 0.5605], ["O", 0.7465, 0.8915, 0.815], ["O", 0.8011, 0.9442, 0.9669], ["Al", 0.8352, 0.7719, 0.6116], ["O", 0.2472, 0.9417, 0.7565], ["Al", 0.3636, 0.3465, 0.7329], ["O", 0.3585, 0.8806, 0.984], ["O", 0.9907, 0.231, 0.9486], ["O", 0.0057, 0.9838, 0.9135], ["Ga", 0.9969, 0.6023, 0.7966], ["O", 0.3323, 0.734, 0.7229], ["O", 0.9085, 0.6265, 0.85], ["O", 0.8857, 0.7159, 0.7769], ["O", 0.3673, 0.3869, 0.7907], ["Al", 0.3879, 0.9431, 0.602], ["Al", 0.546, 0.7011, 0.5973], ["O", 0.0973, 0.0908, 0.824], ["Al", 0.6122, 0.0223, 0.603], ["O", 0.402, 0.1887, 0.7194], ["O", 0.3161, 0.8613, 0.5628], ["O", 0.5773, 0.7119, 0.7291], ["O", 0.6326, 0.1166, 0.9848], ["Al", 0.0014, 0.0824, 0.723], ["Al", 0.5882, 0.6199, 0.916], ["O", 0.2715, 0.6957, 0.492], ["Al", 0.4617, 0.6955, 0.8287], ["O", 0.0088, 0.9226, 0.4799], ["Ga", 0.517, 0.1268, 0.8358], ["O", 0.7484, 0.2337, 0.4923], ["Al", 0.1038, 0.9736, 0.8658], ["Al", 0.5995, 0.58, 0.5223], ["O", 0.5688, 0.7345, 0.87], ["O", 0.7048, 0.5434, 0.7038], ["Al", 0.5823, 0.5403, 0.7458], ["Al", 0.059, 0.7768, 0.5871], ["O", 0.3021, 0.9957, 0.6477], ["O", 0.4563, 0.0786, 0.585], ["O", 0.1213, 0.6175, 0.9852], ["Al", 0.7378, 0.284, 0.7635], ["Ga", 0.0538, 0.3806, 0.7396], ["Al", 0.7365, 0.0182, 0.7799], ["Al", 0.3811, 0.3836, 0.5027], ["Ga", 0.961, 0.3083, 0.6106], ["O", 0.4922, 0.6672, 0.6523], ["O", 0.4972, 0.4863, 0.485], ["O", 0.887, 0.0446, 0.5408], ["O", 0.5345, 0.284, 0.8535], ["Al", 0.465, 0.822, 0.7398], ["O", 0.404, 0.8819, 0.4696], ["O", 0.9736, 0.7004, 0.631], ["Al", 0.9782, 0.6173, 0.9022], ["Al", 0.8807, 0.4494, 0.5156], ["O", 0.6891, 0.9819, 0.728], ["O", 0.5044, 0.7062, 0.9526], ["O", 0.7725, 0.8235, 0.4853], ["Al", 0.8015, 0.188, 0.5443], ["Al", 0.7681, 0.2031, 0.6635], ["O", 0.865, 0.3833, 0.7514], ["O", 0.4567, 0.9678, 0.716], ["Al", 0.971, 0.1881, 0.8099], ["O", 0.7954, 0.8242, 0.8871], ["O", 0.6596, 0.1157, 0.5589], ["Al", 0.5125, 0.1535, 0.5383], ["O", 0.0711, 0.4214, 0.6285], ["Al", 0.5975, 0.34, 0.9043], ["O", 0.6266, 0.3945, 0.7775], ["Al", 0.191, 0.79, 0.7439], ["Al", 0.21, 0.4234, 0.6536], ["Al", 0.8894, 0.8793, 0.9286], ["O", 0.5099, 0.2923, 0.9484], ["O", 0.7525, 0.3178, 0.9042], ["O", 0.9392, 0.9562, 0.7512], ["O", 0.1321, 0.1241, 0.4547], ["O", 0.2214, 0.3648, 0.8611], ["Al", 0.5282, 0.4261, 0.8233], ["O", 0.1321, 0.6098, 0.4376], ["Al", 0.5631, 0.1013, 0.7214], ["Al", 0.1774, 0.5818, 0.5233], ["O", 0.2547, 0.4526, 0.9507], ["Al", 0.149, 0.0445, 0.6385], ["O", 0.798, 0.7987, 0.6898], ["O", 0.1035, 0.4697, 0.7901], ["O", 0.3503, 0.3977, 0.6309], ["O", 0.2443, 0.8832, 0.8518], ["Al", 0.2176, 0.1937, 0.8502], ["O", 0.5031, 0.0953, 0.4865], ["O", 0.6455, 0.0793, 0.656], ["O", 0.0646, 0.7644, 0.709], ["O", 0.2948, 0.3022, 0.4694], ["O", 0.6787, 0.2296, 0.7136], ["O", 0.8277, 0.1817, 0.6077], ["O", 0.989, 0.5258, 0.7067], ["O", 0.1382, 0.7096, 0.79], ["O", 0.1736, 0.0654, 0.9817], ["Al", 0.2536, 0.4731, 0.8172], ["O", 0.0614, 0.1581, 0.6129], ["O", 0.5901, 0.1075, 0.7824], ["O", 0.752, 0.5356, 0.5254], ["O", 0.5691, 0.0057, 0.87], ["Al", 0.7641, 0.9641, 0.678], ["O", 0.8444, 0.3486, 0.6602], ["O", 0.1358, 0.6197, 0.8848], ["Al", 0.4106, 0.4311, 0.5815], ["Al", 0.0893, 0.1043, 0.9387], ["O", 0.9716, 0.2739, 0.8559], ["O", 0.8806, 0.0876, 0.6836], ["Al", 0.0632, 0.6327, 0.6717], ["O", 0.0317, 0.5176, 0.4994], ["O", 0.0676, 0.9255, 0.6119], ["Al", 0.1642, 0.4619, 0.9055], ["Al", 0.8715, 0.7883, 0.8335], ["O", 0.1428, 0.0712, 0.6953], ["O", 0.9605, 0.7351, 0.945], ["Al", 0.8873, 0.8974, 0.5142], ["Al", 0.9079, 0.3225, 0.9045], ["O", 0.7016, 0.6899, 0.6209], ["Al", 0.3849, 0.7981, 0.5175], ["O", 0.6279, 0.6421, 0.4575]]}, "definitions": "The barrier for holes is the channel's valence edge less the insulator's, and that for electrons is the insulator's conduction edge less the channel's. By our own rule, the glass's valence edge passes over one filled level for every 20 anions, which in oxides usually puts it 0.2 to 0.7 eV under the highest, and with nitrogen can put it further. Its conduction edge passes over up to as many empty levels that are spread over fewer than ten atoms.", "run_times": ["r²SCAN and HSE06 on the channel's crystal in our DFT code (8 atoms): 26 s on 16 vCPUs (Intel Xeon).", "melt, quench and vibrations of the glass with PET-MAD, 6 runs (125 atoms): 2,882 to 3,469 s each on 4 vCPUs (AMD EPYC).", "r²SCAN relaxation of the glass in our DFT code, 6 runs (125 atoms): 82 to 259 s each on 16 vCPUs (AMD EPYC).", "levels of the glass in our DFT code, once with HSE06 and twice with dielectric-dependent PBE0, 6 runs (125 atoms): 186 to 327 s each on 16 vCPUs (AMD EPYC).", "melt and quench of the insulator on the channel with PET-MAD, 10 runs (239 atoms): 1,036 to 1,414 s each on 16 vCPUs (AMD EPYC).", "r²SCAN relaxation of the stack in our DFT code, 10 runs (239 atoms): 105 to 224 s each on 16 vCPUs (Intel Xeon)."]}